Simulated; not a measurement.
{"formula": "YZr2Ru", "space_group": "Immm", "property": "Mössbauer parameters", "of": {"nucleus": "99Ru"}, "method": {"name": "r²SCAN", "program": "dft", "known_error": "In our tests its isomer shifts missed 11 measured ones by 0.06 mm/s on average, of a range of 1.9."}, "notes": ["The parameters are for atoms at rest. Velocities are for the γ ray of 89.4 keV. The coupling is eQVzz, for the excited level's tabulated quadrupole moment Q of +231 mb (Stone, IAEA, INDC(NDS)-0833, 2021).", "The isomer shift is against Ru metal, from the density at the nucleus by a straight line that is fitted to the measured shifts of 11 sites. Four of those are complex ions, which we calculated in salts of our own choice. We haven't compared this nucleus's calculated couplings with measured ones.", "Where the asymmetry is near 1, the signs and Vzz's axis say little."], "structure": {"cell": {"a": 3.376, "b": 5.109, "c": 10.265}, "sites": [["Y", "2a", 0, 0, 0], ["Zr", "4j", 0.5, 0, 0.2935], ["Ru", "2c", 0.5, 0.5, 0]], "relaxed_in": "r²SCAN", "starting_structure": "a calculated one from the Alexandria database"}, "values": {"sites": {"Ru": {"isomer_shift_mm_per_s": 0.08, "quadrupole_coupling_mm_per_s": 0.47, "Vzz_1e21_V_per_m2": 6.03, "asymmetry": 0.83, "Vzz_axis": "along c"}}}, "ground_state": {"method": "r²SCAN", "program": "dft", "energy_above_hull_meV_per_atom": 75, "magnetic_order": "none"}, "notes_on_the_results": {"notes": ["By Löwdin's projections, Ru's d orbitals hold 7.47 electrons, and dxy + dx²−y² − (dxz + dyz)/2 − dz² is +0.06, with z along the axis of Vzz. These counts move charge from anions to cations, so they compare only between sites with like neighbours, and to about 0.03 electron. A positive imbalance makes Vzz more positive, but uneven p orbitals, which aren't counted, often outweigh it."]}, "run_times": {"this_property": ["r²SCAN single point with electric field gradients, 2 runs (4 atoms): 12 s (4,608 k-points) and 22 s (11,664 k-points) on 16 vCPUs (AMD EPYC).", "r²SCAN single point (4 atoms, 2,560 k-points): 33 s on 4 vCPUs (AMD EPYC).", "Together these used 11 vCPU-minutes."]}}